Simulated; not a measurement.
{"formula": "Cr3VTe8", "space_group": "P-1", "property": "magnetic ground state among collinear orders", "method": {"name": "r²SCAN+rVV10", "program": "dft", "known_error": "On metals of V to Ni other than oxides and halides in our tests, it told rightly whether a magnet has a net moment or is an antiferromagnet in 82 of 96, made strong magnets' net moments 14% too large on average, and gave moments to 13 of 22 that have no magnetic order. Its competing phases and elements may have used any of our builds. Put on one zero, their energies agreed within 0.13 meV per atom in nine of ten, but about one magnetic run in fifty ended in another state."}, "notes": ["The moments are spins alone, and a site's is that within a sphere whose radius is about 0.4 of its atom's shortest bond.", "A label such as Cr2 counts that element's sites, in the structure's order.", "The values with spin–orbit coupling rest on a further run, with no atom moved and the spins started along c. All the others leave it out.", "The polarisation is averaged over about 0.1 eV.", "Moments that are too large can reverse the polarisation's sign, as they do in iron.", "In our tests, without rVV10, r²SCAN made most magnetic metals' net moments too large, a few by over half. A weak moment can be several times too large, and even a large one may not be real."], "caution": "Some of these results are doubtful; see the notes after them.", "structure": {"cell": {"a": 7.478, "b": 7.49, "c": 13.726, "alpha": 74.73, "beta": 75.2, "gamma": 60.6}, "sites": [["Cr", "2i", 0.2344, 0.2472, 0.2514], ["Cr", "2i", 0.254, 0.2673, 0.7496], ["Cr", "2i", 0.2609, 0.7444, 0.2491], ["V", "2i", 0.2391, 0.7235, 0.7502], ["Te", "2i", 0.1194, 0.6218, 0.129], ["Te", "2i", 0.12, 0.12, 0.6378], ["Te", "2i", 0.1209, 0.1182, 0.1236], ["Te", "2i", 0.1236, 0.6265, 0.6152], ["Te", "2i", 0.3775, 0.3749, 0.8828], ["Te", "2i", 0.3788, 0.8748, 0.3748], ["Te", "2i", 0.3819, 0.3696, 0.3692], ["Te", "2i", 0.3827, 0.8805, 0.8603]], "relaxed_in": "r²SCAN+rVV10", "starting_structure": "a calculated one from the Alexandria database"}, "values": {"magnetic_order": "ferromagnetic", "kind_of_order_is_decided_in_this_method": true, "net_moment_μB_per_formula_unit": 8.8, "magnetisation_T": 0.32, "site_moments_μB": {"Cr2": 2.91, "Cr1": 2.92, "Cr3": 2.96, "V": 1.48, "Te6": -0.18, "Te1": -0.18, "Te7": -0.18, "Te3": -0.18, "Te4": -0.16, "Te8": -0.18, "Te2": -0.18, "Te5": -0.18}, "spin_polarisation_at_fermi_level_percent": 27, "with_spin_orbit": {"sizes_of_spin_moments_μB": {"Cr": 2.93, "V": 1.47, "Te": 0.18}, "net_spin_moment_μB_per_formula_unit": 8.74}, "without_it_on_the_same_k_points": {"sizes_of_spin_moments_μB": {"Cr": 2.92, "V": 1.45, "Te": 0.19}, "net_spin_moment_μB_per_formula_unit": 8.6}, "list_of_orders_from_another_structure_or_filling": [{"order": "parallel spins", "energy_meV_per_magnetic_atom": 0}, {"order": "spins opposed in none of the Cr–Cr pairs at 3.76 Å, all of the Cr–V pairs at 3.76 Å and all of the Cr–Cr pairs at 6.89 Å", "energy_meV_per_magnetic_atom": 4.9}, {"order": "Cr opposed to V (spins opposed in none of the Cr–Cr pairs at 3.76 Å, all of the Cr–V pairs at 3.76 Å and none of the Cr–Cr pairs at 6.89 Å)", "energy_meV_per_magnetic_atom": 5.9}]}, "ground_state": {"method": "r²SCAN+rVV10", "program": "dft", "energy_above_hull_meV_per_atom": 56}, "notes_on_the_results": {"notes": ["By their coarse meshes of k-points, the list's energies can be several meV off.", "The runs in the list of orders had another structure, spin state or filling of the orbitals than the ground state, so their energies don't measure the coupling of its spins.", "The crystal's relaxation began in space group C2/m with 12 atoms in the primitive cell, and didn't keep that symmetry.", "This is the lowest state found from 11 collinear starts. The list's distances and energies, per Cr or V atom, are from rougher runs with fewer k-points, on the structure to which parallel spins first relaxed. With the two compared states relaxed and with the full k-points, the best other state of short period lies 28 meV per Cr or V atom higher. An order that turns over less often, as with two layers up and two down, or unevenly, as with one spin in four, lies closer to parallel spins, at +19.6 meV per Cr or V atom with the full k-points, but isn't counted as the best other state. The list leaves out further states, from +7.0 up.", "Parallel spins gain 26 meV per Cr or V atom by a distortion that changes the crystal's symmetry, to which an opposed order led.", "Another order, which lay 4.9 meV per Cr or V atom above parallel spins in the rougher runs, has no final run on this state's structure. So their lead may be smaller."]}}